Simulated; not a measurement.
{"formula": "Rh3GeBi2", "space_group": "Cmc2_1", "property": "optical response and colour of a metal", "method": {"name": "r²SCAN", "program": "dft", "known_error": "In our tests on 21 metals, its reflectance near 633 nm missed the measured one by 4 percentage points in the median, but by 19 to 28 in copper, TiN and AuAl₂, and in an earlier test by 38 in VN."}, "notes": ["The spectrum is that of independent particles, without local fields or spin–orbit coupling. The free electrons' damping isn't calculated, but taken as 0.1 eV. The transitions between bands are smeared by 0.1 eV, and their lifetimes, which would smooth peaks and dips, are left out.", "A reflectance is a flat surface's at normal incidence, and the colour is that of its mirror reflection in daylight. They and ε are means over polarisations. The film is free-standing and has that mean ε, and the sunlight is AM1.5G. The sphere is far smaller than the wavelength, and a value for a range is a mean over photon energy.", "The lowest plasmon is taken as the first energy at which ε₁ rises through zero with an ε₂ under 2, or under 5 if that zero is sharp. The strongest peak of energy loss can lie far higher. Over 8 eV ε₁ often grazes zero, so the plasmon can be many eV wide, and another zero could have counted. Its energy hasn't been tested against measurement."], "values": {"unscreened_plasma_energy_of_free_electrons_eV": 2.79, "least_unscreened_plasma_energy_over_polarisations_eV": 2.47, "polarisation_of_plasmon_and_onset": "along a", "lowest_plasmon_eV": 18.04, "interband_onset_eV": null, "reflectance_percent": {"450 nm": 50, "550 nm": 50, "633 nm": 55, "650 nm": 56}, "permittivity_at_633_nm": {"ε1": -1.1, "ε2": 20}, "interband_ε2": {"0.5 eV": 81, "0.75 eV": 51, "1 eV": 34, "1.25 eV": 31, "1.5 eV": 27, "2 eV": 19, "3 eV": 16, "5 eV": 9.7}, "plasmonic_quality_−ε1/ε2_at_633_nm": 0.05, "colour_CIELAB": {"L*": 77, "a*": 2, "b*": 1, "C*": 2}, "sunlight_absorbed_by_an_opaque_piece_percent": 43, "daylight_through_a_10_nm_film_percent": 24, "width_of_hyperbolic_range_eV": 0.0, "absorption_of_a_small_sphere_in_water_um2_per_um3": {"400 to 700 nm": 13, "700 to 1350 nm": 4.7}, "mean_interband_ε2_from_800_to_2500_nm": 42}, "structure": {"cell": {"a": 11.694, "b": 6.775, "c": 5.755}, "sites": [["Rh", "4a", 0, 0.0428, 0], ["Rh", "8b", 0.126, 0.4603, 0.0275], ["Ge", "4a", 0, 0.301, 0.3113], ["Bi", "8b", 0.1729, 0.1708, 0.7126]], "relaxed_in": "r²SCAN", "starting_structure": "a calculated one from the Alexandria database"}, "ground_state": {"method": "r²SCAN", "program": "dft", "energy_above_hull_meV_per_atom": 35, "magnetic_order": "none"}, "notes_on_the_results": {"notes": ["The free electrons' plasma energy is 2.79 eV (3.3 along a, 2.5 along b and 2.5 along c). The plasmon is given for light polarised along a, where the crystal conducts best. That polarisation's ε₁ first rises through zero at 1.27 eV, but with an ε₂ of 29 that is too damped to count as a plasmon. The lowest zero that is sharp, or has little loss, is the plasmon at 18.04 eV.", "For light polarised along a, the ε₂ of the transitions between bands is already over 1 at 0.3 eV, the lowest energy that is looked at, so no onset is given. A clear window, in which it stays under 1 just above the plasmon, is looked for only where the plasmon lies under 5 eV.", "At 633 nm, by axis, ε is −1.9 + 21i along a, −6.2 + 22i along b and 4.8 + 18i along c. Depending on the polarisation, it reflects 56% along a, 61% along b and 48% along c, a contrast of 13 points.", "The absorption of a small sphere of it in water has no strong, clear peak between 0.5 and 5 eV, but rises to 55 μm² per μm³ by 5 eV. The sphere's plasmon needs ε₁ near −3.5 and a small ε₂.", "From 2.28 eV to 3.81 eV, ε₁ is negative for one polarisation and positive for another, and that is the widest of several such stretches. But to count as hyperbolic it has to be larger in size than ε₂ in both, and no such range is 0.05 eV wide. Within that stretch it comes nearest at 2.56 eV, where ε is −2.5 + 17i along a, 1.8 + 18i along b and 5.0 + 18i along c."]}, "run_times": {"this_property": ["r²SCAN single point with independent-particle optics (12 atoms, 256 k-points, 64-point k-mesh for the optics, 193 bands, k·p interpolation between the k-points): 2.6 min on 4 vCPUs (AMD EPYC)."]}}